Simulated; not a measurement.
{"formula": "La2CuAl", "space_group": "Imm2", "property": "plasma frequency and Fermi velocity", "method": {"name": "r²SCAN", "program": "The DFT code and BoltzTraP2 26.3.1", "known_error": "In our tests on 28 metals, its plasma frequencies missed the measured ones by 13% in the median and were mostly too high, most of all in the magnets Fe and FeSn, at 1.7 and 2.6 times the measured."}, "notes": ["BoltzTraP2 interpolated the bands from 408 irreducible k-points. The sums over the Fermi surface are at 300 K, without spin–orbit coupling. The plasma frequency is Drude's, unscreened. All electrons are taken to have one mean free path λ, which isn't calculated. Correlations that make electrons heavier are left out."], "structure": {"cell": {"a": 3.677, "b": 5.066, "c": 10.608}, "sites": [["La", "2a", 0, 0, 0], ["La", "2b", 0, 0.5, 0.1997], ["Cu", "2a", 0, 0, 0.4446], ["Al", "2b", 0, 0.5, 0.7893]], "relaxed_in": "r²SCAN", "starting_structure": "a calculated one from the Alexandria database"}, "values": {"plasma_frequency_eV": 3.95, "rms_fermi_velocity_1e5_m_per_s": 4.29, "resistivity_times_mean_free_path_1e-16_ohm_m2": 14.8, "lowest_plasma_frequency_eV": 3.51, "highest_plasma_frequency_eV": 4.45, "resistivity_times_mean_free_path_along_best_axis_1e-16_ohm_m2": 12.2, "resistivity_times_mean_free_path_along_worst_axis_1e-16_ohm_m2": 18.4}, "ground_state": {"method": "r²SCAN", "program": "dft", "energy_above_hull_meV_per_atom": 46, "magnetic_order": "none"}, "notes_on_the_results": {"notes": ["The plasma frequency is 4.45 eV along a, 3.83 along c and 3.51 along b, with a root mean square of 3.95. On their own k-mesh, these sums have 0.80 states per eV and atom at the Fermi level.", "The resistivity times λ is 12.2 × 10⁻¹⁶ Ω m² along a, 15.0 along c and 18.4 along b, with a harmonic mean of 14.8.", "The remaining notes are on the crystal's structure and ground state.", "Another structure of this formula, one from Alexandria in space group P2_1/m, lies 19 meV per atom below the crystal."]}, "run_times": {"this_property": ["r²SCAN single point with band energies, 3 runs (4 atoms, 480 k-points): from 32 s (bands at 162 k-points) to 40 s (bands at 408 k-points) on 4 vCPUs (Intel Xeon), summing to 1.8 min.", "BoltzTraP2, band interpolation and Boltzmann transport, 2 runs (4 atoms, 4 bands): 4 s (408 irreducible k-points) and 6 s (162 irreducible k-points) on 4 vCPUs (AMD EPYC).", "Together these used 7.9 vCPU-minutes."]}}